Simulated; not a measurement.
{"formula": "Tb3Ir3Ga8", "space_group": "Immm", "property": "electric field gradients and quadrupole couplings", "method": {"name": "r²SCAN", "program": "our DFT code", "known_error": "These runs use's own PAW data, which differ from the ground state's."}, "notes": ["The gradients are for atoms at rest. Vzz is the tensor's principal value of largest size. A coupling is the size of eQVzz/h, for the isotope's tabulated quadrupole moment Q (Stone, IAEA, INDC(NDS)-0833, 2021). A site's number counts its element's sites in the structure's order.", "Spin–orbit coupling is left out, which can move the gradients at and beside Ir. In our tests it moved some heavy elements' by next to nothing, and Bi's in Bi₂Se₃ by over half.", "In our tests on five metals of lanthanides with 4f in the core, each relaxed in both codes, our DFT code's and VASP's gradients at atoms other than the lanthanide and Pt differed by up to a quarter, and small ones and their asymmetries by more.", "Any hyperfine field from the 4f moments of Tb is left out.", "The remaining notes are on the crystal's structure and ground state.", "Tb is calculated as trivalent, with its 4f electrons held in the core, so their moment and levels are left out. Its PAW file is pslibrary's, regenerated with an added f projector that was set by agreement with VASP.", "The ground state's values with spin–orbit coupling are our DFT code's without it, plus the changes that VASP finds in r²SCAN, since our DFT code can't add it with our PAW files that hold 4f electrons in the core."], "caution": "Some of these results are doubtful; see the notes after them.", "values": {"sites": {"Tb1": {"Vzz_1e21_V_per_m2": null}, "Tb2": {"Vzz_1e21_V_per_m2": null}, "Ir1": {"Vzz_1e21_V_per_m2": -8.14, "asymmetry": 0.04, "Vzz_axis": "along b", "isotope": "191Ir", "quadrupole_coupling_size_MHz": 161, "highest_NQR_line_MHz": 80.3}, "Ir2": {"Vzz_1e21_V_per_m2": -6.49, "asymmetry": 0.12, "Vzz_axis": "along c", "isotope": "191Ir", "quadrupole_coupling_size_MHz": 128, "highest_NQR_line_MHz": 64.2}, "Ga1": {"Vzz_1e21_V_per_m2": -3.02, "asymmetry": 0.39, "isotope": "69Ga", "quadrupole_coupling_size_MHz": 12.5, "highest_NQR_line_MHz": 6.41}, "Ga2": {"Vzz_1e21_V_per_m2": -6.92, "asymmetry": 0.23, "isotope": "69Ga", "quadrupole_coupling_size_MHz": 28.6, "highest_NQR_line_MHz": 14.4}}}, "structure": {"cell": {"a": 4.176, "b": 9.774, "c": 12.304}, "sites": [["Tb", "2a", 0, 0, 0], ["Tb", "4i", 0, 0, 0.3299], ["Ir", "2d", 0.5, 0, 0.5], ["Ir", "4h", 0, 0.2218, 0.5], ["Ga", "8l", 0, 0.2844, 0.1227], ["Ga", "8l", 0, 0.37, 0.3301]], "relaxed_in": "r²SCAN", "starting_structure": "a calculated one from the Materials Project"}, "ground_state": {"method": "r²SCAN", "program": "our DFT code", "energy_above_hull_meV_per_atom": 59, "magnetic_order_without_4f_moments": "none"}, "notes_on_the_results": {"notes": ["In 10²¹ V/m², Vzz comes out as −5.81 (asymmetry 0.58) at Tb1 and +10.0 (asymmetry 1.00) at Tb2. That isn't given as a value, since the 4f electrons are frozen as a round shell, which leaves out their own gradient.", "By Löwdin's projections in our DFT code, Ir1's d orbitals hold 8.04 electrons, and dxy + dx²−y² − (dxz + dyz)/2 − dz² is +0.10, with z along the axis of Vzz; Ir2's d orbitals hold 8.07 electrons, and dxy + dx²−y² − (dxz + dyz)/2 − dz² is −0.02, with z along the axis of Vzz. These counts move charge from anions to cations, so they compare only between sites with like neighbours, and to about 0.03 electron. A positive imbalance makes Vzz more positive, but uneven p orbitals, which aren't counted, often outweigh it.", "The gradient at Ir1 and Ir2 is less sure than the known error says.", "At Ga1 and Ga2, a coarser mesh of k-points may change the gradient by up to a quarter, or by 0.04 × 10²¹ V/m² where it is small.", "Where the asymmetry is near 1, Vzz's sign and axis say little."]}, "run_times": {"this_property": ["Our DFT code, r²SCAN single point with electric field gradients (14 atoms, 768 k-points): 2.2 min on 4 vCPUs (Intel Xeon).", "Our DFT code, r²SCAN single point with electric field gradients on a coarser k-mesh as a check (14 atoms, 375 k-points): 18 s on 4 vCPUs (AMD EPYC).", "Our DFT code, r²SCAN single point (14 atoms, 375 k-points): 15 s on 16 vCPUs (AMD EPYC).", "Together these used 14 vCPU-minutes."]}}